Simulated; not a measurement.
{"formula": "Bi4Au3O12", "space_group": "Im-3", "property": "orbital make-up of the electronic states", "method": {"name": "r²SCAN, with Löwdin's projections of the states", "program": "our DFT code", "known_error": "In our tests on 61 crystals, our DFT code and VASP agreed within 0.05 eV on a centre and 1 point on a share nine times in ten, but another choice of orbitals often changes a share by 10 to 60% of itself, and typically moves a centre by 0.1 eV, or by 0.3 for an early metal's d and 0.7 for a metal's p."}, "notes": ["Our DFT code projects the states on free atoms' orbitals, made orthogonal by Löwdin's method, and our own script averages over energy, so counts and shares are approximate.", "A shell's centre is the mean energy of the middle 80% of its filled states, over all its element's atoms, and its marks are the means around their 10% and 90% points. Its count includes its share of the bonds, so a formally empty shell has one too.", "What a shell has below the lowest energy that is counted, as in the 2s bands of N, O and F, is left out, so its count can be short.", "Energies are from the Fermi level, and states are counted down to −12 eV, or −17 for Bi 6s. A shell may have gaps between its marks, so its centre is a mean and needn't be a level. Weight in a distant band can pull a mark far out, and the centre too.", "Densities of states are of both spins, and are converged to about 5%, except beside narrow peaks and in dips. Those at the Fermi level are averaged over about 0.1 eV, so beside a steep edge they take in its tail.", "The rest of the states lies in shells that aren't named, such as most elements' outer s, or in no orbital, as between the atoms. Most metals' empty p shells aren't projected on, so their neighbours' counts and shares take in part of that weight.", "These states are calculated without spin–orbit coupling, which would split Au 5d and Bi 6p."], "structure": {"cell": {"a": 8.281}, "sites": [["Bi", "8c", 0.25, 0.25, 0.25], ["Au", "6b", 0, 0.5, 0.5], ["O", "24g", 0, 0.1686, 0.3271]], "relaxed_in": "r²SCAN", "starting_structure": "a calculated one from the Alexandria database"}, "values": {"filled_shells": {"Bi 6s": {"electrons_per_atom": 1.6, "centre_eV": -8.8, "lower_mark_eV": -10.8, "upper_mark_eV": -1.2}, "Bi 6p": {"electrons_per_atom": 1.2, "centre_eV": -4.73, "lower_mark_eV": -6.8, "upper_mark_eV": -2.1}, "Au 5d": {"electrons_per_atom": 8.8, "centre_eV": -4.4, "lower_mark_eV": -6.7, "upper_mark_eV": -1.6}, "O 2p": {"electrons_per_atom": 4.9, "centre_eV": -3.47, "lower_mark_eV": -6.9, "upper_mark_eV": -1.2}}, "states_at_the_fermi_level_per_eV_per_atom": 0.15, "mean_states_per_eV_per_atom_in_ranges_from_the_fermi_level": {"−1.5 to 0 eV": 0.38, "−0.3 to 0 eV": 0.24, "0 to 0.3 eV": 0.14, "0 to 1.5 eV": 0.11}, "shares_at_the_fermi_level_percent": {"O 2p": 60, "Bi 6s": 19, "Au 5d": 11, "Bi 6p": 5, "the rest": 5}, "states_at_the_fermi_level_per_eV_per_atom_of_its_element": {"Bi 6s": 0.13, "Bi 6p": 0.034, "Au 5d": 0.1, "O 2p": 0.14}}, "ground_state": {"method": "r²SCAN", "program": "our DFT code", "energy_above_hull_meV_per_atom": 23, "magnetic_order": "none"}, "notes_on_the_results": {"notes": ["Within 1.5 eV of the Fermi level the density of states, per eV and atom and averaged over about 0.1 eV, is highest (0.74) at −1.15 eV. It stays above half of that from −1.28 to −0.73 eV. Unaveraged, it is under 0.002, as in a gap or a very light band, from about +1.33 to +1.58 eV."]}, "run_times": {"this_property": ["Our DFT code, r²SCAN single point with density of states (19 atoms, 6×6×6 k-mesh, 11×11×11 k-mesh for the density of states): 18 s on 16 vCPUs (AMD EPYC)."]}}